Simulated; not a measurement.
{"property": "capture of carriers at a defect's level", "host": "hexagonal La₂O₃", "formula": "La2O3", "space_group": "P-3m1", "defect": "vanadium (V, which isn't a vacancy) on a site of La", "symbol": "V_La", "level": "(0/-1)", "series": ["Capture at the levels of V_La in hexagonal La₂O₃", "Capture at the (0/-1) level of V_La in hexagonal La₂O₃, alone and with a neighbouring defect", "Capture at the (0/-1) level of defects on a site of La in hexagonal La₂O₃", "Capture at the (0/-1) level of V on a cation's site, in several hosts"], "method": "Every value is calculated by DFT, and not measured, in our plane-wave PAW DFT code. Each is under its method's name: the screened hybrid HSE06; DD-r²SCAN, which is r²SCAN with a share of 1/ε∞ = 0.225 of unscreened exact exchange; the middle-range hybrid HISS; or plain r²SCAN, whose gap is too narrow. The cell has 120 sites, on r²SCAN's lattice, with one mean-value k-point and smooth cutoffs centred on 510 eV (HSE06 and HISS) and 540 eV (DD-r²SCAN and r²SCAN). Each charge's start came from a search of many sites, shapes and spins in r²SCAN and HSE06. HSE06 relaxed those starts. To find two states that a downhill path joins, one charge's structure is then given the other charge and relaxed. Each method relaxed both states at those spins, and followed each along the line through the minima, with closed shells kept unpolarised. Lower electronic states were searched for at both minima's structures, and not at the other points. The points take a looser SCF tolerance than the default, which moved a test's energy by under 0.2 meV. Where the carrier leaves its orbital on the defect, the difference of the two curves is extended as a straight line. Levels have Kumagai and Oba's correction (Phys. Rev. B 89, 195205), and count from that method's own band edges. The ions beyond the cell are added, as a second vibration that a point charge displaces, to the relaxation energies, Huang–Rhys factors, light, barriers and cross-sections. Cross-sections follow Alkauskas, Yan and Van de Walle (Phys. Rev. B 90, 075202), on each method's anharmonic curves. All take HSE06's electron–phonon coupling with the bands within 26 meV of the edge, uncorrected for the cell's charge, and a point charge's Sommerfeld factor at HSE06's harmonic mean mass. That analysis is by our own code. There is no spin–orbit coupling, dispersion term, vibrational entropy or narrowing of the gap by vibrations.", "lab_check": {"result": "This kind missed most of the marks that were set before it was compared with measurements. Only its levels passed. The figures are HSE06's, mostly for Si, Ge and GaN, and no gate oxide or silicon nitride was checked.", "levels": "Passed in HSE06 and DD-r²SCAN, and missed in the other two. 55 of 57 were found, and missed by 0.13 eV on average (10% of the gap), and by up to 0.67. DD-r²SCAN's missed by 0.13, HISS's by 0.18 and r²SCAN's by 0.28. Differences within a host missed by 0.14 eV, which is 90% of their mean size, though those over 0.2 eV had the right sign in 93% of pairs. The only three in oxides (Ga₂O₃ and ZnO) were all about 0.4 eV too shallow (34 to 71% of their depth). HSE06's gaps of GaN and AlN are 8% too narrow, and the other hybrids' 5 to 16% too wide. Oxides' gaps may be further off.", "relaxation_energies": "Missed. 20 were too large by 0.17 eV on average (53% of the measured mean), as an offset and not a factor, and the other hybrids' were larger still. In GaN about 0.07 eV of that comes from how the measured ones are defined. Changes within a host were good to 28%, and those over 0.1 eV had the right sign in 96% of pairs. Ten phonon energies were 37% too low, largely as they leave out the ions beyond the cell.", "light": "Missed. All 16 energies were too low, by 0.45 eV on average (17%; DD-r²SCAN's missed by 12% and HISS's by 11%) and by up to 1.3 in ZnO, though changes over 0.2 eV within a host all had the right sign. Ten widths in GaN were within 11% on average, but their order was unreliable.", "cross_sections": "Missed badly. 30 of 44 got a value. The 16 that release under three times their relaxation energy were off by a median factor of 10, and by up to 10⁵. The other 14 were off by a median factor of about 6,000, and by up to 10¹⁰ or more, nearly all too low, as were all 7 at attractive centres.", "barriers": "Missed. The cross-sections' own had a value for only 11, which missed by 0.02 eV on average, or as much as their size. Of the 16 classical barriers on the curves, 8 were under 0.1 eV, and the rest were 0.12 to 2.3 eV. So a high barrier or a small cross-section here doesn't show that the real capture is slow."}, "known_error": "A random sample, of 69 levels of 25 defects, was repeated in HSE06 in a cell about twice as large, at one k-point. In gaps over 2 eV the levels moved by 0.3% of the gap on average, the relaxation energies by 1.5% of their mean and the barriers by 5% of theirs. In narrower gaps those were 1.3%, 7% and 27%, the last mostly in a few cases. Cross-sections typically moved under twofold, but at worst by over 10⁵ (in Ge). By the later, fuller set of those repeats, about one in nine distances between the minima, and one in seven Huang–Rhys factors, moved by 10% or more. Searching 26 crossings in all coordinates changed their barriers by about 20% of their mean, and lowered 5 by over 0.1 eV. In a small cell, VASP's HSE06 repeated 172 sums of the two relaxation energies to 0.3% of their mean in the wider gaps, and to 0.5% in the narrower. In one more it ended in another electronic state, and was 55% higher. A barrier that rests on an extended curve is rough. Searching 47 defects again, with three times the random moves, found a state that was over 0.1 eV lower at 5 of their 154 stable charges (3%), all in oxides.", "definitions": "Q is the mass-weighted distance along the straight line from the higher charge's minimum (x = 0) to the lower's (x = 1). A charge's relaxation energy is its energy at the other's structure above its own minimum. Its phonon energy is from the cell's curvature along Q about that minimum, and its Huang–Rhys factor counts the phonons in its relaxation. A barrier on the curves is the least classical energy at which the two states meet, with the carrier at its band's edge. Tunnelling or a crossing off the line can make a real activation energy far lower, and a repulsive centre's field adds to it. Marcus's is (released − λ)²/4λ, for the mean relaxation energy λ, where the two are within twofold. A capture is inverted if it releases more than the final charge's relaxation energy. Light's energies are vertical ones, between the level and that band's edge. They're given where they lie in the gap and both charges keep the carrier on the defect, and don't show that it glows. A width is at half height, for a Gaussian. It takes one vibration along the line for all those in the cell, and so is narrower than they would give wherever soft and stiff ones both take part. A cross-section is for direct capture by many phonons alone, into one final structure, and is the coefficient over √(3kT/m), with the density-of-states mass. It leaves out capture through excited or hydrogen-like states, other vibrations, Auger capture and light, so a real one can be far larger. The carrier is taken to be in its band, though many oxides trap holes by themselves. A host's atom between the sites, with an empty site beside it, has sometimes just swung aside by about 1 Å, with its bonds whole. A small v is a vacancy.", "notes_with_values_in_HSE06_unless_they_name_another_method": ["In this host HSE06 traps a hole with no defect, about 0.29 eV from its band's edge. So a defect binds one only by as much as its level is deeper than that.", "Some of these results are doubtful; see the notes after them."], "band_gap_eV": {"HSE06": 5.24, "DD-r²SCAN": 6.03, "HISS": 5.89, "r²SCAN": 4.23}, "level_above_valence_band_eV": {"HSE06": 4.27, "DD-r²SCAN": 4.67, "HISS": 4.7, "r²SCAN": 3.7}, "distance_between_the_minima_u½Å": {"HSE06": 6.19, "DD-r²SCAN": 7.7, "HISS": 6.82, "r²SCAN": 6.85}, "longest_move_of_an_atom_Å": {"HSE06": 0.8, "DD-r²SCAN": 0.82, "HISS": 0.81, "r²SCAN": 0.8}, "part_of_each_relaxation_energy_from_ions_beyond_the_cell_eV": 0.31, "states": [{"charge": 0, "net_spin_μB": 2, "structure_in_HSE06": "One V lies 0.70 Å from a 7-fold site of La, with 4 O at 1.90 to 1.96 Å.", "relaxation_energy_eV": {"HSE06": 2.15, "DD-r²SCAN": 2.41, "HISS": 2.46, "r²SCAN": 2.07}, "phonon_energy_meV": {"HSE06": 51, "DD-r²SCAN": 50, "HISS": 52, "r²SCAN": 49}, "Huang_Rhys_factor": {"HSE06": 41.0, "DD-r²SCAN": 47.0, "HISS": 46.0, "r²SCAN": 41.0}}, {"charge": -1, "net_spin_μB": 3, "structure_in_HSE06": "One O lies between the sites, with 4 La at 2.32 to 2.61 Å and 3 O at 2.89 to 2.90 Å. One V lies on a 7-fold site of La, with 3 O at 2.03 Å. A 4-fold site of O is empty, 1.01 Å from the O and 2.30 Å from the V. Those two atoms are 3.31 Å apart.", "relaxation_is_a_rough_one_from_an_extended_curve_in": "HSE06, DD-r²SCAN, HISS and r²SCAN", "relaxation_energy_eV": {"HSE06": 1.51, "DD-r²SCAN": 1.73, "HISS": 1.78, "r²SCAN": 1.2}, "phonon_energy_meV": {"HSE06": 19, "DD-r²SCAN": 18, "HISS": 19, "r²SCAN": 18}, "Huang_Rhys_factor": {"HSE06": 67.0, "DD-r²SCAN": 84.0, "HISS": 83.0, "r²SCAN": 55.0}}], "electron_capture": {"reaction": "V_La(0) + e⁻ → V_La(-1)", "centre": "neutral", "energy_released_eV": {"HSE06": 0.97, "DD-r²SCAN": 1.36, "HISS": 1.19, "r²SCAN": 0.53}, "barrier_rests_on_an_extended_curve_in": "HSE06, DD-r²SCAN, HISS and r²SCAN", "barrier_on_the_curves_eV": {"HSE06": 0.09, "DD-r²SCAN": 0.04}, "Marcus's_barrier_eV": {"HSE06": 0.1, "DD-r²SCAN": 0.06, "HISS": 0.1, "r²SCAN": 0.19}, "absorbed_light_that_frees_the_carrier_eV": {"HSE06": 3.12, "DD-r²SCAN": 3.77, "HISS": 3.64, "r²SCAN": 2.6}, "doubts_on_the_cross_section": "The coupling along the line is very weak, as it is where symmetry forbids it, so other vibrations, or a band just past the edge, may carry the capture.", "direct_multiphonon_cross_section_at_300_K_cm²": {"HSE06": 1.8e-18, "DD-r²SCAN": 1.6e-17, "HISS": 1.8e-18, "r²SCAN": 7.9e-20}, "its_range_among_the_hybrids_in_decades": 0.9, "in_HSE06": {"coupling_eV_per_u½Å": 0.0006, "coupling_taken_at": "V_La(-1)", "Sommerfeld_factor_at_300_K": 1.0, "coefficient_at_300_K_cm³_per_s": 2e-11, "cross_section_cm²": {"150 K": 7.8e-19, "450 K": 2.9e-18}, "its_activation_energy_near_300_K_eV": 0.04}}, "hole_capture": {"reaction": "V_La(-1) + h⁺ → V_La(0)", "centre": "attractive", "energy_released_eV": {"HSE06": 4.27, "DD-r²SCAN": 4.67, "HISS": 4.7, "r²SCAN": 3.7}, "barrier_on_the_curves_eV": {"DD-r²SCAN": "not found, as the level stops moving"}, "Marcus's_barrier_eV": {"HSE06": 0.81, "DD-r²SCAN": 0.82, "HISS": 0.79, "r²SCAN": 0.65}, "emitted_light_eV": {"HSE06": 2.12, "DD-r²SCAN": 2.26, "HISS": 2.25, "r²SCAN": 1.63}, "its_width_at_0_K_eV": {"HSE06": 0.41, "DD-r²SCAN": 0.39, "HISS": 0.42, "r²SCAN": 0.39}, "doubts_on_the_cross_section": "An attractive centre often captures much faster through its hydrogen-like states.", "direct_multiphonon_cross_section_at_300_K_cm²": {"HSE06": "under 1e-24", "HISS": "under 1e-24", "r²SCAN": "under 1e-24"}, "in_HSE06": {"coupling_eV_per_u½Å": 0.01, "coupling_taken_at": "V_La(-1)", "Sommerfeld_factor_at_300_K": 8.5}}, "agreement_between_methods": {"the_level_lies": {"in the gap's upper half": "HSE06, DD-r²SCAN, HISS and r²SCAN"}, "the_lower_barrier_on_the_curves_is": {"the electron's": "HSE06, HISS and r²SCAN"}, "the_electron's_capture_is": {"not inverted": "HSE06, DD-r²SCAN, HISS and r²SCAN"}, "the_hole's_capture_is": {"inverted": "HSE06, DD-r²SCAN, HISS and r²SCAN"}, "range_of_λ_among_the_hybrids_as_percent_of_its_mean": 14}, "atoms_in_HSE06": {"orbital_that_takes_the_carrier": "By Löwdin's projections at x = 0.43 and one k-point, which can make like atoms differ, it has 77% on V1 (mostly d) and 5% on O4 (mostly p), and 1% on the half of the atoms that is furthest from the defect.", "bonds_and_near_distances_that_change_most_Å_from_0_to_-1": ["O4–V1 1.962 → 3.313", "O4–La4 3.518 → 2.607", "La1–O8 2.714 → 2.918", "La2–O9 2.714 → 2.918", "La3–O8 2.734 → 2.929", "La3–O9 2.734 → 2.928"], "columns": "atom | place at x = 0, in Å from the defect's middle | move to x = 1, in Å | moments at x = 0 and 1, in μB | Bader charges likewise", "nearest_atoms": ["V1 | 0.00 0.00 0.00 | 0.00 -0.01 0.55 | 1.79 2.63 | 1.88 1.45", "O1 | 0.00 -1.90 0.04 | 0.00 -0.06 -0.06 | 0.02 0.04 | -1.38 -1.42", "O2 | 1.65 0.95 0.05 | 0.04 0.02 -0.06 | 0.02 0.04 | -1.38 -1.42", "O3 | -1.65 0.95 0.05 | -0.04 0.02 -0.06 | 0.02 0.04 | -1.38 -1.42", "O4 | 0.00 0.00 -1.96 | 0.00 0.00 -0.80 | 0.06 0.01 | -1.37 -1.41", "La1 | 2.00 1.14 -2.49 | 0.00 0.00 0.05 | 0.01 0.01 | 2.13 2.12", "La2 | -2.00 1.14 -2.49 | 0.00 0.00 0.05 | 0.01 0.01 | 2.13 2.12", "La3 | 0.00 -2.29 -2.50 | 0.00 0.00 0.06 | 0.01 0.01 | 2.14 2.12", "O5 | 0.00 2.60 2.28 | 0.00 -0.05 -0.03 | 0.00 0.01 | -1.45 -1.46", "O6 | 2.24 -1.29 2.30 | -0.09 0.04 -0.04 | 0.00 0.01 | -1.45 -1.46", "O7 | -2.24 -1.29 2.30 | 0.09 0.04 -0.04 | 0.00 0.01 | -1.45 -1.46", "O8 | 2.02 -1.15 -3.94 | 0.24 -0.15 -0.07 | 0.00 0.00 | -1.47 -1.45", "O9 | -2.02 -1.15 -3.94 | -0.24 -0.15 -0.07 | 0.00 0.00 | -1.47 -1.45", "La4 | 0.00 0.02 -5.48 | 0.00 0.00 0.11 | 0.00 0.00 | 2.13 2.14"]}, "curves_in_HSE06": {"columns": "x | Q in u½Å | the cell's energy in eV above its own minimum, of V_La(0) | of V_La(-1). Brackets mark a point that the curve leaves out, as one charge's electrons are changing their state there or before it, and a dash one that wasn't obtained.", "points": ["-0.35 | -2.13 | 2.667 | –", "-0.28 | -1.71 | 1.454 | –", "-0.20 | -1.23 | 0.627 | (1.619)", "-0.15 | -0.91 | 0.308 | (1.289)", "0.00 | 0.00 | 0.000 | (0.914)", "0.14 | 0.88 | 0.154 | 0.788", "0.29 | 1.77 | 0.459 | 0.532", "0.43 | 2.65 | 0.786 | 0.350", "0.57 | 3.53 | 1.083 | 0.211", "0.71 | 4.42 | 1.347 | 0.103", "0.86 | 5.30 | 1.592 | 0.029", "1.00 | 6.19 | 1.845 | 0.000", "1.32 | 8.19 | 2.654 | 0.241", "1.49 | 9.20 | 3.337 | 0.661", "1.65 | 10.23 | 4.402 | 1.472", "1.80 | 11.13 | 5.815 | 2.681"]}, "host_crystal": {"primitive_cell_Å": ["3.9352 0.0000 0.0000", "-1.9676 3.4080 0.0000", "0.0000 0.0000 6.1270"], "supercell_matrix": [[2, 4, 0], [2, -2, 0], [-1, -2, -2]], "nearest_image_Å": 13.6, "means_over_directions_in_r²SCAN": {"optical_permittivity": 4.45, "static_permittivity": 26.2, "mean_longitudinal_optical_phonon_meV": 64}, "masses_of_one_band_and_valley_in_HSE06": {"electron": {"density_of_states": 1.0, "harmonic_mean": 1.0}, "hole": {"density_of_states": 2.3, "harmonic_mean": 1.9}}}, "notes_on_the_results": {"notes_with_values_in_HSE06_unless_they_name_another_method": ["In HSE06, DD-r²SCAN, HISS and r²SCAN an atom moves by over 0.6 Å, so one straight vibration describes the change only roughly.", "In DD-r²SCAN the level stops moving along the line before it reaches the valence band. An excited state, which an extended curve may follow, or other motions could still take it there, so this doesn't show that holes are captured slowly."]}, "run_times": ["HSE06 relaxation and search for lower electronic states in our DFT code, 3 runs (120 atoms): 29 to 51 s each on one H100.", "HSE06 in our DFT code: both charges' relaxations, the points of both curves, and the searches for lower electronic states (120 atoms): 362 s on one H100.", "HSE06 relaxation of the perfect supercell, and band edges in the primitive cell, in our DFT code (120 atoms): 19 s on one H200.", "HSE06 electron–phonon couplings with the band edges in our DFT code (120 atoms): 139 s on one H100.", "DD-r²SCAN in our DFT code: both charges' relaxations, the points of both curves, and the searches for lower electronic states (120 atoms): 447 s on one H100.", "DD-r²SCAN relaxation of the perfect supercell, and band edges in the primitive cell, in our DFT code (120 atoms): 19 s on one H200.", "HISS in our DFT code: both charges' relaxations, the points of both curves, and the searches for lower electronic states (120 atoms): 422 s on one H100.", "HISS relaxation of the perfect supercell, and band edges in the primitive cell, in our DFT code (120 atoms): 31 s on one H200.", "r²SCAN in our DFT code: both charges' relaxations, the points of both curves, and the searches for lower electronic states (120 atoms): 1,718 s on 32 vCPUs (Intel Xeon 6975P-C).", "r²SCAN relaxation of the perfect supercell, and band edges in the primitive cell, in our DFT code (120 atoms): 18 s on 32 vCPUs (AMD EPYC)."]}